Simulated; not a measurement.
{"formula": "BiGa2IrO8", "space_group": "Cmmm", "property": "band gap", "method": {"name": "HSE06, without phonons or spin–orbit coupling", "program": "The DFT code (and the DFT code for the ground state's spin–orbit coupling)", "known_error": "In our one test on a magnet of a 4d or 5d metal HSE06's gap was about 2 eV wider than the measured one, and in 44 magnetic insulators of 3d metals it missed by 0.7 eV on average."}, "notes": ["Whether the gap is direct is judged in the zone of the magnetic cell, which is twice as large as the crystal's primitive cell and folds its bands.", "Spin–orbit coupling, which is left out, may change this gap.", "An atomic sphere holds only a third to three quarters of a 4d or 5d ion's spin.", "The remaining notes are on the crystal's structure and ground state.", "The magnetic orders were compared without spin–orbit coupling, which is strong on Ir, and can change which is lowest.", "r²SCAN can choose the wrong magnetic order, or give one to a crystal that really has none."], "caution": "Some of these results are doubtful; see the notes after them.", "structure": {"cell": {"a": 6.463, "b": 6.55, "c": 6.286}, "sites": [["Bi", "2a", 0, 0, 0], ["Ga", "4l", 0, 0.5, 0.2556], ["Ir", "2d", 0, 0, 0.5], ["O", "4g", 0.3195, 0, 0], ["O", "4h", 0.2997, 0, 0.5], ["O", "8n", 0, 0.1985, 0.2683]], "relaxed_in": "r²SCAN", "starting_structure": "a calculated one from the Alexandria database"}, "values": {"band_gap_eV": 1.69, "gap_type": "indirect", "least_direct_gap_eV": 1.76, "band_gap_with_spin_orbit_eV": null, "sizes_of_the_largest_moments_within_atomic_spheres_μB": {"Ir": 0.88, "O": 0.17}}, "ground_state": {"method": "r²SCAN", "program": "The DFT code, and the DFT code for spin–orbit coupling, in r²SCAN's locally collinear form", "energy_above_hull_meV_per_atom": 35, "band_gap_eV": 0.55, "band_gap_with_spin_orbit_eV": 0.63, "magnetic_order": "antiferromagnetic"}, "notes_on_the_results": {"notes": ["HSE06 can hold up moments and open a false gap in a compound of a 4d or 5d metal that is really a metal, as many ruthenates and molybdates are.", "HSE06 with spin–orbit coupling isn't set up here for magnets. The change that the coupling makes in r²SCAN would leave a gap of 1.75 eV, but what it does to this partly filled shell there needn't hold in HSE06.", "The remaining notes are on the crystal's structure and ground state.", "The two runs' gaps are 0.63 eV with the coupling and 0.57 eV without it. The gap with the coupling is given as it stands, so its difference from the ground state's own gap includes the change of PAW data.", "With spin–orbit coupling, Ir's spin density can point many ways within each atom, and r²SCAN has no unique form for that. The run with it takes the locally collinear form, which follows the spin's direction at each point. The gap and Ir's spin can depend strongly on that choice, and on the code. The projected form, which is the DFT code's default and takes only the spin along one axis, tends to give narrower gaps, and the multicollinear form wider ones. None is known to be the most accurate."]}, "run_times": {"this_property": ["HSE06 single point with band energies (24 atoms, 32 k-points, bands at 4 k-points, spin-polarised): 49 s on 16 vCPUs (AMD EPYC)."]}}